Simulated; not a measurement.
{"formula": "SrY2O4", "space_group": "Fd-3m", "property": "effective masses", "method": {"name": "r²SCAN without spin–orbit coupling or phonons, as the bare bands' conductivity masses, averaged over each edge's carriers at 300 K", "program": "The DFT code and BoltzTraP2 26.3.1", "known_error": "In our tests against HSE06 with spin–orbit coupling, r²SCAN's mean masses were 8% off for the electrons of 12 semiconductors and 13% off for the holes of nine, which were mostly too light."}, "notes": ["The distance to the next band is the least at one k-point, among the states within 0.1 eV of the edge.", "The remaining notes are on the crystal's structure and ground state.", "The gap in r²SCAN is typically 20 to 30% too narrow, by our tests."], "structure": {"origin_choice": 2, "cell": {"a": 9.78}, "sites": [["Sr", "8a", 0.125, 0.125, 0.125], ["Y", "16d", 0.5, 0.5, 0.5], ["O", "32e", 0.2669, 0.2669, 0.2669]], "relaxed_in": "r²SCAN", "starting_structure": "a calculated one from the Open Quantum Materials Database"}, "values": {"electron_mass_mₑ": 0.48, "electron_density_of_states_mass_mₑ": 0.47, "effective_density_of_conduction_states_at_300_K_per_cm3": 8.1e+18, "conduction_bottom_at": "Γ", "distance_to_the_next_conduction_band_eV": 0.32, "hole_mass_mₑ": 1.7, "hole_density_of_states_mass_mₑ": 6.3, "effective_density_of_valence_states_at_300_K_per_cm3": 4e+20, "valence_top_at": "X", "distance_to_the_next_valence_band_eV": 0.0}, "ground_state": {"method": "r²SCAN", "program": "dft", "energy_above_hull_meV_per_atom": 26, "magnetic_order": "none"}, "notes_on_the_results": {"notes": ["Two bands meet at the valence top.", "The remaining notes are on the crystal's structure and ground state.", "The crystal lies 26 meV per atom above another structure of this formula, a measured one (COD 2002282) in space group Pnma."]}, "run_times": {"this_property": ["r²SCAN single point with band energies, 3 runs (14 atoms, 4×4×4 k-mesh): from 5 s (bands at 1 k-point) to 8 s (bands at 20 k-points) on 4 vCPUs (AMD EPYC), summing to 21 s.", "r²SCAN single point with band energies, 4 runs (14 atoms, 4×4×4 k-mesh): from 8 s (bands at 96 k-points) to 13 s (bands at 320 k-points) on 16 vCPUs (AMD EPYC), summing to 41 s.", "BoltzTraP2, band interpolation and Boltzmann transport (14 atoms, 11 bands, 346 irreducible k-points): 12 s on 4 vCPUs (AMD EPYC).", "Together these used 13 vCPU-minutes."]}}